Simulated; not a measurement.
{"formula": "HgCdTe2", "space_group": "Cm", "property": "Seebeck coefficient against doping and temperature", "of": {"carriers": "electrons"}, "method": {"name": "Boltzmann equation at a constant relaxation time, on HSE06's bands with spin–orbit coupling, as our own script fitted them to its levels and r²SCAN's", "program": "The DFT code and BoltzTraP2 26.3.1", "known_error": "In our tests on five undoped semimetals at 300 K, it had the wrong sign in two, and missed the measured coefficients by 8 to 79 μV/K, while it gave another, Fe₂VAl, a false gap of about 1 eV. In later tests with the DFT code on ScAs and WSi₂, whose bands overlap by over 1 eV, it had the right signs, and missed their small coefficients by up to 7 μV/K. In our tests on 16 doped crystals with gaps under 1 eV in r²SCAN, it missed 66 measured coefficients by 20 μV/K in the median, and nine in ten by under 70."}, "notes": ["BoltzTraP2 interpolated the bands from 260 k-points that symmetry leaves distinct, and misses further points near the edges by about 2 meV.", "The undoped values hang on the gap, and the coefficient above all on the assumption that electrons and holes have the same relaxation time. At 300 and 600 K they hold only for a perfect crystal, since a real one's defects can outnumber so few carriers. At 300 K the coefficient can be tens of μV/K off, since the sums count no state over 18 kT from the Fermi level.", "Each mass is that of one parabolic band with as many electrons and the same conductivity or Seebeck coefficient. Those are of the electrons alone, and count the undoped crystal's own among them.", "The values without an axis are for grains of all orientations side by side. In so low a symmetry the axes are the conductivity's principal ones, which are found anew at each doping and temperature.", "While one sign of carrier conducts, the coefficient depends on how the relaxation time changes with energy, and not on its length. The second set of values has scattering in proportion to the density of states, which in doped crystals missed measurements by more, nearly always falling short, and sometimes had the wrong sign.", "The highest power factor is sought among the dopings of 10¹⁷ to 10²¹ per cm³ that give the coefficient the carriers' own sign, and leave the Fermi level within 0.5 eV of the gap.", "Doping only moves the Fermi level in the static crystal's bands, which is crude at 10²¹ per cm³. Phonon drag and polarons are left out, and whether the crystal can be so doped or so heated isn't calculated.", "The remaining notes are on the crystal's structure and ground state.", "The ground state's two gaps alone don't show whether spin–orbit coupling has inverted the bands.", "With spin–orbit coupling a gap in r²SCAN+rVV10 is usually too narrow, unless the bands are inverted, so it needn't be nearer the real one than the gap without."], "caution": "Some of these results are doubtful; see the notes after them.", "structure": {"cell": {"a": 15.299, "b": 4.614, "c": 7.979, "beta": 100.05}, "sites": [["Hg", "2a", 0, 0, 0], ["Hg", "2a", 0.25, 0, 0.7497], ["Cd", "2a", 0.5001, 0, 0.4996], ["Cd", "2a", 0.7501, 0, 0.2491], ["Te", "2a", 0.1878, 0, 0.0629], ["Te", "2a", 0.4376, 0, 0.812], ["Te", "2a", 0.6872, 0, 0.5613], ["Te", "2a", 0.9374, 0, 0.3134]], "relaxed_in": "r²SCAN+rVV10", "starting_structure": "a calculated one from the Alexandria database"}, "values": {"net_doping_per_cm3": [1e+18, 1e+19, 1e+20, 1e+21], "seebeck_coefficient_microvolt_per_K": {"300 K": [-128, -42, null, null], "600 K": [-213, -83, null, null], "900 K": [-227, -122, null, null]}, "seebeck_coefficient_with_scattering_by_density_of_states_microvolt_per_K": {"300 K": [-74, -8, null, null], "600 K": [-142, -23, null, null], "900 K": [-176, -46, null, null]}, "seebeck_coefficient_by_axis_microvolt_per_K": {"best conducting": {"300 K": [-128, -42, null, null], "600 K": [-213, -84, null, null], "900 K": [-227, -123, null, null]}, "second": {"300 K": [-128, -42, null, null], "600 K": [-213, -84, null, null], "900 K": [-227, -122, null, null]}, "third": {"300 K": [-128, -42, null, null], "600 K": [-212, -83, null, null], "900 K": [-226, -122, null, null]}}, "conductivity_over_relaxation_time_1e18_per_ohm_m_s": {"300 K": [0.48, 3.1, null, null], "600 K": [0.41, 3.0, null, null], "900 K": [0.46, 2.8, null, null]}, "conductivity_over_relaxation_time_by_axis_1e18_per_ohm_m_s": {"best conducting": {"300 K": [0.49, 3.2, null, null], "600 K": [0.43, 3.1, null, null], "900 K": [0.47, 2.9, null, null]}, "second": {"300 K": [0.47, 3.1, null, null], "600 K": [0.41, 2.9, null, null], "900 K": [0.45, 2.7, null, null]}, "third": {"300 K": [0.47, 3.1, null, null], "600 K": [0.41, 2.9, null, null], "900 K": [0.45, 2.7, null, null]}}, "undoped_seebeck_coefficient_microvolt_per_K": {"300 K": -613, "600 K": -294, "900 K": -193}, "undoped_seebeck_coefficient_with_scattering_by_density_of_states_microvolt_per_K": {"300 K": -736, "600 K": -354, "900 K": -231}, "undoped_seebeck_coefficient_by_axis_microvolt_per_K": {"best conducting": {"300 K": -611, "600 K": -295, "900 K": -193}, "second": {"300 K": -610, "600 K": -294, "900 K": -193}, "third": {"300 K": -617, "600 K": -295, "900 K": -192}}, "undoped_conductivity_over_relaxation_time_1e18_per_ohm_m_s": {"300 K": 0.00016, "600 K": 0.035, "900 K": 0.25}, "undoped_conductivity_over_relaxation_time_by_axis_1e18_per_ohm_m_s": {"best conducting": {"300 K": 0.00016, "600 K": 0.036, "900 K": 0.26}, "second": {"300 K": 0.00015, "600 K": 0.034, "900 K": 0.25}, "third": {"300 K": 0.00015, "600 K": 0.034, "900 K": 0.25}}, "undoped_carriers_of_each_sign_per_cm3": {"300 K": 260000000000000.0, "600 K": 7e+16, "900 K": 6.1e+17}, "fermi_level_above_the_conduction_band_bottom_eV": {"300 K": [0.06, 0.26, null, null], "600 K": [0.02, 0.24, null, null], "900 K": [-0.02, 0.21, null, null]}, "conductivity_mass_in_electron_masses": {"300 K": [0.059, 0.09, null, null], "600 K": [0.068, 0.095, null, null], "900 K": [0.081, 0.1, null, null]}, "seebeck_mass_in_electron_masses": {"300 K": [0.049, 0.065, null, null], "600 K": [0.054, 0.068, null, null], "900 K": [0.06, 0.072, null, null]}, "highest_power_factor_over_relaxation_time_1e10_W_per_m_K2_s": {"300 K": 0.78, "600 K": 2.2, "900 K": 4.1}, "doping_at_that_power_factor_per_cm3": {"300 K": 9e+17, "600 K": 4e+18, "900 K": 1e+19}, "seebeck_coefficient_at_that_power_factor_microvolt_per_K": {"300 K": -135, "600 K": -129, "900 K": -119}, "gap_of_these_bands_eV": 0.46}, "ground_state": {"method": "r²SCAN+rVV10", "program": "dft", "energy_above_hull_meV_per_atom": 5, "magnetic_order": "none"}, "notes_on_the_results": {"notes": ["The bands are r²SCAN's, corrected by a fit to HSE06's own levels at 49 k-points. Near the edges the fit misses a point that is left out of it by about 13 meV, on average.", "The bands have a gap of 0.46 eV, against a gap of 0.10 eV in r²SCAN with spin–orbit coupling.", "Within 0.3 eV of their bottom, the conduction bands have minima at Γ (one valley).", "The undoped crystal's own electrons and holes change the coefficient by 10 μV/K or more up to 10¹⁸ per cm³ at 900 K, and the second set's often at heavier doping and lower temperature too. Those values hang on the gap, and on giving electrons and holes the same relaxation time.", "A null Seebeck coefficient at one doping is where the Fermi level would lie over 0.5 eV beyond the gap, which wasn't calculated.", "The remaining notes are on the crystal's structure and ground state.", "In r²SCAN+rVV10, a gap as narrow as this crystal's is often half the real one, or less."]}, "run_times": {"this_property": ["r²SCAN single point, 2 runs (8 atoms): 9 s (36 k-points) and 19 s (128 k-points) on 4 vCPUs (AMD EPYC).", "r²SCAN single point with band energies (8 atoms, 80 k-points, bands at 141 k-points): 17 s on 16 vCPUs (AMD EPYC).", "r²SCAN single point with band energies, 2 runs (8 atoms, 80 k-points, bands at 5 k-points): 10 s each on 4 vCPUs (AMD EPYC).", "r²SCAN+SOC single point with band energies, 7 runs (8 atoms, 80 k-points): from 21 s (bands at 7 k-points) to 57 s (bands at 95 k-points) on 16 vCPUs (AMD EPYC), summing to 4.3 min.", "Gaussian-process model of a hybrid's correction to the bands, 4 runs: 1 to 2 s each on 4 vCPUs (AMD EPYC), summing to 6 s.", "HSE06+SOC single point with band energies, 3 runs (8 atoms, 16 k-points, light settings): from 4.4 min (bands at 12 k-points) to 5.9 min (bands at 18 k-points) on 16 vCPUs (AMD EPYC), summing to 15 min.", "BoltzTraP2, band interpolation and Boltzmann transport (8 atoms, 14 bands, 260 irreducible k-points): 14 s on 4 vCPUs (AMD EPYC).", "BoltzTraP2, band interpolation and search for valleys (8 atoms, 14 bands, 260 irreducible k-points): 9 s on 4 vCPUs (AMD EPYC).", "Together these used 5.2 vCPU-hours."]}}